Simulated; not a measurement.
{"title": "A matched pair for the selective deposition of Mo: MoOCl₄, with AcOH as the inhibitor, on Mo(110) and on SiO₂", "precursor": "MoOCl₄ [tetrachlorooxomolybdenum]", "inhibitor": "AcOH [acetic acid]", "co-reactant": "H₂ [hydrogen]", "series": ["Selective deposition: each precursor, after AcOH [acetic acid], on two surfaces. The first is bare Mo(110), and the second is amorphous SiO₂ with 4.1 OH per nm²", "Selective deposition: MoOCl₄ [tetrachlorooxomolybdenum], after each inhibitor, on two surfaces. The first is bare Mo(110), and the second is amorphous SiO₂ with 4.1 OH per nm²"], "method": "Plane-wave PAW DFT, on periodic slabs. Learned potentials quenched any glass and proposed the poses and paths, and r²SCAN+rVV10 refined the lowest, so it gives the structures, bond lengths and charges. The other functionals' energies are single points on those structures, with hybrids only where the slab has a gap. A lower pose or path may exist, and only a few sorts of first reaction were searched. On a layer those were up to three sorts at what is left of the surface, and one attack on the inhibitor.", "known_errors": "Such calculations failed our test of whether they predict a measured selectivity. A kinetic rule, which we fixed beforehand, turned their energies into a call of growth on one surface, on the other, or with no selectivity. It was right for 22 of 50 published cases (44%), where always saying “no selectivity” is right for 25. Of the 25 selective cases it got 6 and had 3 backwards, and it called 9 of the other 25 selective. Where all the functionals agreed it was right for 19 of 38. On 24 further cases it got 11, as does that same guess. This tests the slabs, the energies and that rule together, and says nothing of any one energy's accuracy. The simpler comparisons of rates that are given here weren't tested themselves, and neither they nor the methods' agreement should be read as a forecast of whether or where a film grows. Each surface is one small, ideal patch, which is taken to stay as it is. A rate is that of the most reactive site that was found, however scarce, so a face with few such sites can seem as reactive as one with many. Steps, grain boundaries, dirt, later reactions, the precursor's decomposition in the gas and the growth of nuclei are left out, so a ratio of first steps' rates isn't a film's selectivity. This method's transition states missed our check against measurements: r²SCAN+rVV10 put 18 of 19, mostly of small molecules on silicon and metals, lower against the gas than experiments do, and was off by 0.38 eV on average (76% of their mean size, or 3.7 decades in a rate at 250 °C), and rev-vdW-DF2 by 0.30 eV (59%). A second check judged r²SCAN+rVV10's mean errors by pass marks that we fixed beforehand. Its measurements are mostly of small molecules, and its desorptions mostly of weakly bound ones, near 200 K. The 55 free-energy barriers to desorption from metals were 22% off, mostly too high, which passes, but is no better than guessing one value for all (rev-vdW-DF2 was 30% off, mostly too low, and misses). Without Au and Ag r²SCAN+rVV10's error is 32%, which would miss. The 31 on bare oxides and graphite were 18% off, which passes (rev-vdW-DF2 was 29% off, and misses). The 20 prefactors of desorption were 1.5 decades off, mostly too high, which only just passes, but is no better than guessing one value for all. The 16 free-energy barriers to a first reaction on metals were 26% off, mostly too low, which misses (rev-vdW-DF2 was 26% off, mostly too low, and misses). The 14 free-energy barriers to a layer's decomposition on metals were 51% off, mostly too high, which misses, and is no better than guessing one value for all (rev-vdW-DF2 was 50% off, and misses). The worst was four times too high, in a perfect layer that left its fragments no free site, and 3 more layers gave no value. The 10 chances that a precursor reacts at a collision were 4.2 decades off, too high in 8, which misses, and is no better than guessing one value for all (rev-vdW-DF2 was 4.0 decades off, too high in 8, and misses). About half of those references are our estimates from the dose that saturates a face, whereas the calculation is for its best site. The 12 chances that H₂ or CH₄ reacts at a collision with a metal were 1.6 decades off, too high in 12, which passes (rev-vdW-DF2 was 1.0 decades off, too high in 10, and passes). The 43 full layers' densities were 27% off, which misses. On metals the outcome was right for 42 of 43 molecules that react on heating, and 18 of 27 that leave whole, which misses. Another 5 of its slowest cases hadn't ended. No rate was checked for a precursor of Mo, Ru or Hf, on a native oxide, or for any precursor on a layer. The SiO₂ slab isn't in its lowest form. The values here count from the slab as it was prepared, unless they say otherwise.", "definitions": "Energies are electronic ones, in eV, with no zero-point term. A binding energy, a top and a reaction energy count from the surface and the molecule apart, and are negative where they lie lower. A reaction's top is its highest saddle, or what stands in for one, and its products may lie higher still. Its barrier is that top above the whole molecule's bound state, as it's given. No barrier was searched between that state and the gas or a path's start, so the desorption barrier is taken as the binding's size. A reaction's values are those of the site where its path was followed, and its product may lie lower at another. A table of the fastest reaction's rates takes each method's own fastest at each temperature. But on a layer each reaction's way in from the gas was followed too, and gives the top where it's the harder step. A layer's loss counts from the intact layer, with any co-reactant apart. It's that of one of the better-held molecules, so a weaker one may go sooner, and the last ones later. A method that has no value for it is given r²SCAN+rVV10's in the fates. Those and the uptakes are a freshly dosed layer's, before any co-reactant. A star marks what is bound to the surface, and ·H a molecule or ligand that has taken up a hydrogen.", "rates": {"about": "Rates are by transition-state theory, from each named method's energies on r²SCAN+rVV10's structures, with a value for each temperature. The spread is the range of the methods' logarithms. rev-vdW-DF2 and optB88-vdW are close kin, so their agreement shows little. Gases are ideal, with their translation, rigid rotation, symmetry number and spin. Calculated vibrations are r²SCAN+rVV10's harmonic ones, of the whole molecule and of the surface's light atoms that it engages. A small imaginary one counts as real, and any under 50 cm⁻¹ is raised to that. Vibrations from the clean face are r²SCAN+rVV10's harmonic ones for the same sort of state without the inhibitor, so they leave out any entropy that crowding takes. Estimated vibrations come from a rule of ours, which turns a gas's rigid motions into soft vibrations and is fitted to calculated ones, so their prefactors are only typical ones. On 919 calculated states, most of them outside that fit, it misses the free energy's thermal part by 12% on average (about 13-fold in a rate at 280 °C), and by far more with bulky ligands, so it's shifted to match a like calculated state where there is one. Every site is taken to cover 0.2 nm², to match the calculated one, to ignore its neighbours and to trap each molecule that strikes it while it's empty. Desorption follows from that by detailed balance. “At once” marks a constant over kT/h, about 10¹³ s⁻¹, where this theory fails and no spread is given. A reaction's rate is how fast an unreacted site is converted for good, if that were its only reaction. A product can fall back until its by-product leaves, or until a further step uses it up, which is assumed to take a second. Only the time that a site spends unreacted is counted, so a rate can exceed that step's. A reaction with no barrier, whose product lies below the bound molecule, is taken straight from the gas, with no wait as that molecule, so its rate is an upper limit. A layer's group that leaves as a molecule counts as lost only once it's in the gas. An H atom that splits off an arriving molecule on a metal is assumed not to return. The rate includes the wait for a molecule, so it can't exceed the collisions, and methods that all reach that limit may still differ on the barrier. Tunnelling, other conformers and a weakly bound molecule's free gliding are left out, so the spread isn't the whole error. These are single steps on an ideal face, and not rates of growth.", "celsius": [250, 400, 550], "pressures_Pa": {"precursor": 10, "inhibitor": 100, "co-reactant": 100}}, "surfaces": {"Mo(110)": {"is": "bare Mo(110)", "work_function_eV": {"r²SCAN+rVV10": 4.74}}, "SiO₂": {"is": "amorphous SiO₂ with 4.1 OH per nm²", "note": "This is one patch of 1.5 nm² of one glass, whose sites differ from each other and from other patches'. It has strained small rings, and hollows about 5 Å deep.", "slab's_band_edges_from_the_vacuum_eV": {"r²SCAN+rVV10": {"highest_filled": -8.15, "lowest_empty": -1.93}, "HSE06-D3(BJ)": {"highest_filled": -9.09, "lowest_empty": -1.75}}}}, "precursor_on_the_clean_surfaces": {"Mo(110)": {"cell": "1.12 nm², 64 atoms before the gas, 3×3 k-points and 540 eV", "doubts": ["Some of these results are doubtful; see the notes after them."], "whole_molecule": "No adsorbed state in which it stays whole is given.", "fastest_reaction_by_r²SCAN+rVV10_at_400_C": {"equation": "MoOCl₄ → MoOCl₃* + Cl*", "doubts": ["Some of these results are doubtful; see the notes after them."], "sort": "scission of its Mo–Cl bond", "bader_charge_of_the_gas's_atoms_at_its_end_e": -2.13, "reaction_energy_eV": {"r²SCAN+rVV10": -7.1, "rev-vdW-DF2": -6.48, "optB88-vdW": -6.42, "spread": "0.68 eV (10%)"}, "vibrations": "calculated", "notes_on_the_results": {"doubts": ["No barrier was found on the path to its product, so its rate is an upper limit."]}}, "log10_rate_of_the_fastest_reaction_per_site_per_second": {"r²SCAN+rVV10": [4.2, 4.1, 4.1], "rev-vdW-DF2": [4.2, 4.1, 4.1], "optB88-vdW": [4.2, 4.1, 4.1], "spread": [0.0, 0.0, 0.0]}, "other_reactions": [{"equation": "MoOCl₄ → MoCl₄* + O*", "doubts": ["Some of these results are doubtful; see the notes after them."], "r²SCAN+rVV10": {"reaction_energy_eV": -8.04}, "notes_on_the_results": {"doubts": ["Its saddle is DFT's version of a proposed path's top, and wasn't joined to the reactants and the product, so a higher one may lie on the way.", "Its reaction energy is that of a lower form of the product, to which no way was calculated."]}}], "notes_on_the_results": {"doubts": ["No bound state of the whole molecule was found.", "The search for poses also met a reacted state (MoOCl₄ → MoOCl* + Cl* + Cl* + Cl*) at about -8.4 eV in r²SCAN+rVV10, below the bound molecule and every product on the surface that is given. No path to it is given, so the molecule may be held more firmly than these values and rates suggest."]}}, "SiO₂": {"cell": "1.45 nm², 101 atoms before the gas, 1×1 k-points and 540 eV", "whole_molecule": {"held_by": "1 bond between its Mo and the face's O and 1 hydrogen bond between its Cl and the face's H", "shortest_distances_Å": {"its Mo to the face's O": 2.42, "its Cl to the face's H": 2.36}, "its_most_stretched_bond": "Mo–Cl, by 4%", "bader_charge_of_the_bound_molecule_e": -0.02, "binding_energy_eV": {"r²SCAN+rVV10": -0.96, "rev-vdW-DF2": -0.78, "optB88-vdW": -0.95, "HSE06-D3(BJ)": -0.97, "ωB97M-V": -0.99, "spread": "0.21 eV (22%)"}, "vibrations": "calculated", "desorption": {"log10_prefactor_per_second_at_400_C": 17.2, "log10_rate_constant_per_second": {"r²SCAN+rVV10": [9.2, 11.0, 12.1], "rev-vdW-DF2": [10.9, 12.3, 13.2], "optB88-vdW": [9.3, 11.0, 12.1], "HSE06-D3(BJ)": [9.0, 10.9, 12.0], "ωB97M-V": [8.9, 10.7, 11.9], "spread": [2.0, 1.6, 1.3]}}}, "fastest_reaction_by_r²SCAN+rVV10_at_400_C": {"equation": "O–H* + MoOCl₄ → O–MoOCl₃* + HCl", "doubts": ["Some of these results are doubtful; see the notes after them."], "sort": "exchange of its Cl with the face's O–H", "lengths_at_its_top_Å": {"O–Mo, forming": 3.18}, "barrier_eV": {"r²SCAN+rVV10": 0.66, "rev-vdW-DF2": 0.58, "optB88-vdW": 0.61, "HSE06-D3(BJ)": 0.63, "ωB97M-V": 0.68, "spread": "0.10 eV (15%)"}, "top_eV": {"r²SCAN+rVV10": -0.3, "rev-vdW-DF2": -0.2, "optB88-vdW": -0.33, "HSE06-D3(BJ)": -0.34, "ωB97M-V": -0.31, "spread": "0.14 eV (47%)"}, "reaction_energy_with_the_by_product_in_the_gas_eV": {"r²SCAN+rVV10": 0.03, "rev-vdW-DF2": 0.08, "optB88-vdW": -0.03, "HSE06-D3(BJ)": -0.04, "ωB97M-V": -0.06, "spread": "0.14 eV"}, "the_same_with_the_product_settled_to_a_lower_form_which_the_rates_do_not_use_eV": {"r²SCAN+rVV10": -0.5, "rev-vdW-DF2": -0.35, "optB88-vdW": -0.5, "HSE06-D3(BJ)": -0.54, "ωB97M-V": -0.63, "spread": "0.28 eV (56%)"}, "desorption_barrier_of_the_by_product_eV": {"r²SCAN+rVV10": 0.5, "rev-vdW-DF2": 0.4, "optB88-vdW": 0.44, "HSE06-D3(BJ)": 0.42, "ωB97M-V": 0.36, "spread": "0.14 eV (28%)"}, "vibrations": "calculated", "log10_prefactor_per_second_at_400_C": 13.0, "notes_on_the_results": {"doubts": ["Its top is that of an earlier step, on the one way that DFT traced back from its path's start, and another way might be lower."]}}, "log10_rate_of_the_fastest_reaction_per_site_per_second": {"r²SCAN+rVV10": [1.4, 1.0, 0.8], "rev-vdW-DF2": [0.5, 0.3, 0.2], "optB88-vdW": [1.8, 1.3, 1.0], "HSE06-D3(BJ)": [1.9, 1.4, 1.1], "ωB97M-V": [1.6, 1.1, 0.9], "spread": [1.4, 1.1, 0.9]}, "other_reactions": [{"equation": "O–H* + MoOCl₄ → O–MoCl₄(OH)*", "doubts": ["Some of these results are doubtful; see the notes after them."], "r²SCAN+rVV10": {"reaction_energy_eV": -0.13}, "notes_on_the_results": {"doubts": ["At 400 °C its product mostly falls back.", "Its product is only a shoulder just past the saddle, and no settled form of it was found."]}}]}}, "inhibitor_on_the_clean_surfaces": {"Mo(110)": {"cell": "1.12 nm², 64 atoms before the gas, 3×3 k-points and 540 eV", "doubts": ["Some of these results are doubtful; see the notes after them."], "whole_molecule": {"held_by": "1 bond between its C and the face's Mo and 4 bonds between its O and the face's Mo", "shortest_distances_Å": {"its C to the face's Mo": 2.16, "its O to the face's Mo": 2.13}, "its_most_stretched_bond": "C–O, by 20%", "bader_charge_of_the_bound_molecule_e": -1.01, "binding_energy_eV": {"r²SCAN+rVV10": -1.94, "rev-vdW-DF2": -1.69, "optB88-vdW": -1.72, "spread": "0.25 eV (13%)"}, "vibrations": "calculated", "desorption": {"log10_prefactor_per_second_at_400_C": 18.4, "log10_rate_constant_per_second": {"r²SCAN+rVV10": [0.3, 4.4, 6.9], "rev-vdW-DF2": [2.8, 6.3, 8.5], "optB88-vdW": [2.5, 6.1, 8.3], "spread": [2.5, 1.9, 1.6]}}}, "fastest_reaction_by_r²SCAN+rVV10_at_400_C": {"equation": "AcOH → C₂H₃O* + O* + H*, in which further bonds part too", "sort": "scission of its O–H bond", "lengths_at_its_top_Å": {"O–H, parting": 1.26}, "bader_charge_of_the_gas's_atoms_at_its_end_e": -2.68, "barrier_eV": {"r²SCAN+rVV10": 0.53, "rev-vdW-DF2": 0.48, "optB88-vdW": 0.53, "spread": "0.05 eV (9%)"}, "top_eV": {"r²SCAN+rVV10": -1.41, "rev-vdW-DF2": -1.21, "optB88-vdW": -1.19, "spread": "0.22 eV (16%)"}, "reaction_energy_eV": {"r²SCAN+rVV10": -4.46, "rev-vdW-DF2": -4.04, "optB88-vdW": -4.04, "spread": "0.42 eV (9%)"}, "vibrations": "calculated", "log10_prefactor_per_second_at_400_C": 13.2, "notes_on_the_results": {"doubts": ["Bonds other than its own changed too, and the energies include that."]}}, "log10_rate_of_the_fastest_reaction_per_site_per_second": {"r²SCAN+rVV10": [5.5, 5.4, 5.4], "rev-vdW-DF2": [5.5, 5.4, 5.4], "optB88-vdW": [5.5, 5.4, 5.4], "spread": [0.0, 0.0, 0.0]}, "other_reactions": [{"equation": "AcOH → C₂H₃O₂* + H*, by C–H scission", "doubts": ["Some of these results are doubtful; see the notes after them."], "r²SCAN+rVV10": {"reaction_energy_eV": -2.2}, "notes_on_the_results": {"doubts": ["Its reaction energy is that of a lower form of the product, to which no way was calculated."]}}], "notes_on_the_results": {"doubts": ["The bound molecule has a bond far longer than in the gas (C–O, by 20%), so it's only loosely called whole."]}}, "SiO₂": {"cell": "1.45 nm², 101 atoms before the gas, 1×1 k-points and 540 eV", "whole_molecule": {"held_by": "2 hydrogen bonds between its O and the face's H and 1 hydrogen bond between its H and the face's O", "shortest_distances_Å": {"its O to the face's H": 1.74, "its H to the face's O": 1.82}, "bader_charge_of_the_bound_molecule_e": 0.03, "binding_energy_eV": {"r²SCAN+rVV10": -1.1, "rev-vdW-DF2": -1.05, "optB88-vdW": -1.18, "HSE06-D3(BJ)": -1.12, "ωB97M-V": -1.06, "spread": "0.13 eV (12%)"}, "vibrations": "calculated", "desorption": {"log10_prefactor_per_second_at_400_C": 17.6, "log10_rate_constant_per_second": {"r²SCAN+rVV10": [8.2, 10.3, 11.6], "rev-vdW-DF2": [8.7, 10.7, 11.9], "optB88-vdW": [7.4, 9.7, 11.1], "HSE06-D3(BJ)": [8.0, 10.2, 11.5], "ωB97M-V": [8.6, 10.6, 11.8], "spread": [1.3, 1.0, 0.8]}}}, "fastest_reaction_by_r²SCAN+rVV10_at_400_C": {"equation": "OH* + AcOH → OAc* + H₂O", "sort": "condensation of its O–H with the face's O–H group", "lengths_at_its_top_Å": {"O–H, parting": 1.17, "Si–O, parting": 1.78, "H–O, forming": 1.22, "Si–O, forming": 1.84}, "barrier_eV": {"r²SCAN+rVV10": 1.08, "rev-vdW-DF2": 1.09, "optB88-vdW": 1.15, "HSE06-D3(BJ)": 1.16, "ωB97M-V": 1.15, "spread": "0.08 eV (7%)"}, "top_eV": {"r²SCAN+rVV10": -0.02, "rev-vdW-DF2": 0.04, "optB88-vdW": -0.04, "HSE06-D3(BJ)": 0.04, "ωB97M-V": 0.09, "spread": "0.13 eV"}, "reaction_energy_with_the_by_product_in_the_gas_eV": {"r²SCAN+rVV10": 0.02, "rev-vdW-DF2": 0.08, "optB88-vdW": -0.01, "HSE06-D3(BJ)": 0.03, "ωB97M-V": -0.02, "spread": "0.10 eV"}, "the_same_with_the_product_settled_to_a_lower_form_which_the_rates_do_not_use_eV": {"r²SCAN+rVV10": -0.14, "rev-vdW-DF2": -0.14, "optB88-vdW": -0.2, "HSE06-D3(BJ)": -0.17, "ωB97M-V": -0.16, "spread": "0.06 eV (43%)"}, "desorption_barrier_of_the_by_product_eV": {"r²SCAN+rVV10": 0.55, "rev-vdW-DF2": 0.53, "optB88-vdW": 0.59, "HSE06-D3(BJ)": 0.54, "ωB97M-V": 0.48, "spread": "0.11 eV (20%)"}, "vibrations": "calculated", "log10_prefactor_per_second_at_400_C": 12.3}, "log10_rate_of_the_fastest_reaction_per_site_per_second": {"r²SCAN+rVV10": [0.0, 0.0, 0.0], "rev-vdW-DF2": [-0.6, -0.5, -0.4], "optB88-vdW": [0.1, 0.1, 0.0], "HSE06-D3(BJ)": [-0.6, -0.5, -0.4], "ωB97M-V": [-1.1, -0.9, -0.7], "spread": [1.2, 1.0, 0.7]}, "other_reactions": [{"equation": "AcOH → OAc* + H*, by O–H scission, opening one of the face's Si–O bonds", "doubts": ["Its top is the highest structure on the lowest way through all that DFT's search calculated, and may be no true saddle.", "Some of these results are doubtful; see the notes after them."], "r²SCAN+rVV10": {"reaction_energy_eV": -0.92}, "notes_on_the_results": {"doubts": ["At 400 °C its product mostly falls back.", "Its top has no imaginary vibration among the atoms that were moved, so it's very flat, or needs more of the face to move."]}}]}}, "inhibitor_layers": {"Mo(110)": {"form": "a layer of C₂H₃O and O from AcOH, held by C–Mo and O–Mo bonds (AcOH → C₂H₃O* + O* + ½ H₂)", "doubts": ["Some of these results are doubtful; see the notes after them."], "molecules_in_the_cell": 6, "molecules_per_nm2": 3.9, "height_Å": 3.7, "bonds_to_the_face_of_its_largest_fragment": {"C–Mo": {"for_each_molecule": 2.8, "mean_Å": 2.27}, "O–Mo": {"for_each_molecule": 2.7, "mean_Å": 2.21}}, "share_of_the_face_hidden_from_above": 0.85, "widest_opening_from_above_Å": 1.7, "widest_opening_with_one_missing_Å": 2.7, "energy_of_adding_the_first_eV": {"r²SCAN+rVV10": -3.98, "rev-vdW-DF2": -3.7, "optB88-vdW": -3.73, "spread": "0.28 eV (7%)"}, "loss_by_heat": {"equation": "C₂H₃O* → CH₃* + CO*", "doubts": ["An acid's layer on a metal may also decompose by C–O or C–H scission, which wasn't searched, and so may go far sooner than this.", "Some of these results are doubtful; see the notes after them."], "vibrations": "calculated and estimated", "notes_on_the_results": {"doubts": ["By r²SCAN+rVV10 at 400 °C its product mostly falls back, so its rate of crossing is an upper limit on its decomposing by this path.", "In C₂H₃O* → CH₃* + CO* nothing was followed to the gas. Its products lie where the path ended, which may be far above their lowest places. So the molecule may decompose nearly as fast as it crosses that top."]}}, "loss_by_H₂": {"equation": "C₂H₃O* + H₂ → C₂H₄O + H*", "doubts": ["Some of these results are doubtful; see the notes after them."], "vibrations": "calculated", "notes_on_the_results": {"doubts": ["The layer is crowded, in that its weakest molecule gains 1.1 eV less than a lone one in r²SCAN+rVV10. Any one molecule's loss can relieve that, so a fast loss may only thin the layer."]}}, "notes_on_the_results": {"doubts": ["A lone molecule's first product reacted further as DFT relaxed it, and the layer is of what it became. In a crowded layer that might not happen."]}}, "SiO₂": {"form": "a layer of C₂H₃O₂ from AcOH, held by O–Si bonds, in place of some of the face's OH (AcOH + OH* → C₂H₃O₂* + H₂O)", "molecules_in_the_cell": 5, "molecules_per_nm2": 3.4, "height_Å": 2.2, "bonds_to_the_face": {"O–Si": {"for_each_molecule": 1.0, "mean_Å": 1.65}}, "hydrogen_bonds": {"the face's O–H to its O": {"for_each_molecule": 0.2, "mean_Å": 1.73}}, "share_of_the_face_hidden_from_above": 0.6, "widest_opening_from_above_Å": 4.5, "widest_opening_with_one_missing_Å": 7.0, "face's_protons_left_in_the_cell": {"O–H": 1}, "energy_of_adding_the_first_eV": {"r²SCAN+rVV10": -0.14, "rev-vdW-DF2": -0.14, "optB88-vdW": -0.2, "HSE06-D3(BJ)": -0.17, "ωB97M-V": -0.16, "spread": "0.06 eV (43%)"}, "loss_by_heat": {"equation": "C₂H₃O₂* + H* → AcOH", "doubts": ["Some of these results are doubtful; see the notes after them."], "reaction_energy_with_the_by_product_in_the_gas_eV": {"r²SCAN+rVV10": 1.58, "rev-vdW-DF2": 1.35, "optB88-vdW": 1.54, "HSE06-D3(BJ)": 1.57, "ωB97M-V": 1.6, "spread": "0.25 eV (16%)"}, "vibrations": "calculated", "notes_on_the_results": {"doubts": ["The step C₂H₃O₂* + H* → AcOH uses up a cell's 1 remaining acidic H, so by itself it can take at most 1 of its 5 molecules, and only thins the layer.", "The layer is crowded, in that its weakest molecule gains 0.3 eV less than a lone one in r²SCAN+rVV10. Any one molecule's loss can relieve that, so a fast loss may only thin the layer."]}}, "loss_by_H₂": {"equation": "C₂H₃O₂* + H₂ → AcOH + H*", "doubts": ["Some of these results are doubtful; see the notes after them."], "vibrations": "calculated", "notes_on_the_results": {"doubts": ["The layer is crowded, in that its weakest molecule gains 0.3 eV less than a lone one in r²SCAN+rVV10. Any one molecule's loss can relieve that, so a fast loss may only thin the layer."]}}}}, "precursor_on_a_full_layer": {"Mo(110)": {"note": "These take the layer as given, though r²SCAN+rVV10 doesn't show it to stay at 250 or 400 or 550 °C.", "cell": "1.54 nm², with 130 atoms in the slab and its layer, 2×2 k-points and a cutoff of 540 eV", "not_searched": ["No further reaction was searched, since in the learned potential the precursor reacts freely with the face itself."], "whole_molecule": {"held_by": "bonding of its Cl to the face's Mo", "shortest_distances_Å": {"its Cl to the face's Mo": 2.61}, "height_of_its_Mo_above_the_undisturbed_layer's_highest_heavy_atom_Å": 0.9, "bader_charge_of_the_bound_molecule_e": -0.79, "binding_energy_eV": {"r²SCAN+rVV10": -2.14, "rev-vdW-DF2": -1.6, "optB88-vdW": -1.81, "spread": "0.54 eV (25%)"}, "vibrations": "estimated", "desorption": {"log10_prefactor_per_second_at_400_C": 17.6, "log10_rate_constant_per_second": {"r²SCAN+rVV10": [-1.8, 2.5, 5.2], "rev-vdW-DF2": [3.4, 6.6, 8.6], "optB88-vdW": [1.3, 5.0, 7.3], "spread": [5.2, 4.1, 3.4]}}}, "fastest_reaction_by_r²SCAN+rVV10_at_400_C": {"doubts": ["Some of these results are doubtful; see the notes after them."], "sort": "scission of its Mo–Cl bond", "lengths_at_its_top_Å": {"Mo–Cl, parting": 2.63}, "barrier_eV": "Its top lies below the bound state that is given.", "reaction_energy_eV": {"r²SCAN+rVV10": -3.49, "rev-vdW-DF2": -2.93, "optB88-vdW": -3.09, "spread": "0.56 eV (16%)"}, "vibrations": "from the clean face and estimated", "notes_on_the_results": {"doubts": ["A constrained structure stands in for its transition state, so its rate is rough.", "Its top is a structure with its reacting bonds held near the proposed lengths, since DFT's own scan from there met no smooth crest (a tenth of such scans rose by over 0.2 eV and then fell).", "Other bonds changed too, or an inhibitor was pushed up, and the energies include that."]}}, "log10_rate_of_the_fastest_reaction_per_site_per_second": {"r²SCAN+rVV10": [4.2, 4.1, 4.1], "rev-vdW-DF2": [4.2, 4.1, 3.5], "optB88-vdW": [4.2, 4.1, 4.0], "spread": [0.0, 0.0, 0.6]}, "other_reactions": [{"equation": "MoOCl₄ → its products* (Mo–Cl parted)", "doubts": ["Some of these results are doubtful; see the notes after them."], "r²SCAN+rVV10": {"reaction_energy_eV": -2.9}, "notes_on_the_results": {"doubts": ["No barrier was found.", "That nothing hinders its way from the gas is the learned potential's finding alone."]}}]}, "SiO₂": {"note": "These take the layer as given, though r²SCAN+rVV10 doesn't show it to stay at 250 or 400 or 550 °C.", "cell": "1.45 nm², with 126 atoms in the slab and its layer, 1×1 k-points and a cutoff of 540 eV", "not_searched": ["The clean face's reaction O–H* + MoOCl₄ → O–MoCl₄(OH)* wasn't searched here."], "whole_molecule": {"held_by": "bonding of its Mo to an inhibitor's O", "shortest_distances_Å": {"its Mo to an inhibitor's O": 2.3}, "height_of_its_Mo_above_the_undisturbed_layer's_highest_heavy_atom_Å": 0.1, "bader_charge_of_the_bound_molecule_e": -0.05, "binding_energy_eV": {"r²SCAN+rVV10": -1.01, "rev-vdW-DF2": -0.85, "optB88-vdW": -1.11, "HSE06-D3(BJ)": -1.04, "spread": "0.26 eV (26%)"}, "vibrations": "estimated", "desorption": {"log10_prefactor_per_second_at_400_C": 17.4, "log10_rate_constant_per_second": {"r²SCAN+rVV10": [8.5, 10.5, 11.8], "rev-vdW-DF2": [10.0, 11.7, 12.7], "optB88-vdW": [7.5, 9.8, 11.1], "HSE06-D3(BJ)": [8.2, 10.3, 11.6], "spread": [2.5, 1.9, 1.6]}}}, "fastest_reaction_by_r²SCAN+rVV10_at_400_C": {"equation": "[C₂H₃O₂]* + MoOCl₄ → Cl* + [C₂H₃O₂]MoOCl₃, where the inhibitor's group is in square brackets", "doubts": ["Some of these results are doubtful; see the notes after them."], "sort": "an attack at the O that anchors the inhibitor, with a ligand going to the face's Si", "lengths_at_its_top_Å": {"Mo–Cl, parting": 2.64, "O–Si, parting": 2.09, "Mo–O, forming": 2.3, "Cl–Si, forming": 2.25}, "barrier_eV": {"r²SCAN+rVV10": 1.75, "rev-vdW-DF2": 1.72, "optB88-vdW": 1.68, "HSE06-D3(BJ)": 1.92, "spread": "0.24 eV (14%)"}, "reaction_energy_with_the_by_product_in_the_gas_eV": {"r²SCAN+rVV10": 0.11, "rev-vdW-DF2": 0.13, "optB88-vdW": 0.23, "HSE06-D3(BJ)": 0.2, "spread": "0.12 eV (109%)"}, "desorption_barrier_of_the_by_product_eV": {"r²SCAN+rVV10": 0.51, "rev-vdW-DF2": 0.34, "optB88-vdW": 0.76, "HSE06-D3(BJ)": 0.51, "spread": "0.42 eV (82%)"}, "vibrations": "estimated", "log10_prefactor_per_second_at_400_C": 13.2, "notes_on_the_results": {"doubts": ["Its saddle is so flat that the precursor's and the reacting atoms' vibrations show no unstable mode, so it may be only a shoulder."]}}, "log10_rate_of_the_fastest_reaction_per_site_per_second": {"r²SCAN+rVV10": [-8.6, -6.8, -5.6], "rev-vdW-DF2": [-9.7, -7.7, -6.3], "optB88-vdW": [-6.9, -5.5, -4.5], "HSE06-D3(BJ)": [-9.9, -7.8, -6.4], "spread": [3.0, 2.3, 1.9]}, "other_reactions": [{"equation": "O–H* + MoOCl₄ → O–MoOCl₃* + HCl", "doubts": ["Some of these results are doubtful; see the notes after them."], "r²SCAN+rVV10": {"reaction_energy_with_the_by_product_in_the_gas_eV": 0.6}, "notes_on_the_results": {"doubts": ["Its saddle wasn't followed down to the reactants and the products."]}}]}}, "precursor_on_a_layer_with_one_molecule_missing": {"Mo(110)": {"note": "These take the layer as given, though r²SCAN+rVV10 doesn't show it to stay at 250 or 400 or 550 °C.", "cell": "1.54 nm², with 123 atoms in the slab and its layer, 2×2 k-points and a cutoff of 540 eV", "not_searched": ["No further reaction was searched, since in the learned potential the precursor reacts freely with the face itself."], "whole_molecule": {"held_by": "bonding of its O to the face's Mo, bonding of its Cl to the face's Mo, bonding of its Mo to the face's Mo and bonding of its Mo to an inhibitor's O", "shortest_distances_Å": {"its Cl to the face's Mo": 2.48, "its O to the face's Mo": 2.05}, "height_of_its_Mo_above_the_undisturbed_layer's_highest_heavy_atom_Å": -0.2, "bader_charge_of_the_bound_molecule_e": -1.48, "binding_energy_eV": {"r²SCAN+rVV10": -3.86, "rev-vdW-DF2": -3.05, "optB88-vdW": -3.2, "spread": "0.81 eV (21%)"}, "vibrations": "estimated", "desorption": {"log10_prefactor_per_second_at_400_C": 17.6, "log10_rate_constant_per_second": {"r²SCAN+rVV10": [-18.4, -10.4, -5.3], "rev-vdW-DF2": [-10.6, -4.3, -0.3], "optB88-vdW": [-12.1, -5.4, -1.3], "spread": [7.8, 6.1, 5.0]}}}, "fastest_reaction_by_r²SCAN+rVV10_at_400_C": {"equation": "MoOCl₄ → its products* (Mo–Cl parted)", "doubts": ["Some of these results are doubtful; see the notes after them."], "sort": "the reaction of a pose as DFT relaxed it", "reaction_energy_eV": {"r²SCAN+rVV10": -4.43, "rev-vdW-DF2": -3.72, "optB88-vdW": -3.82, "spread": "0.71 eV (16%)"}, "vibrations": "estimated", "notes_on_the_results": {"doubts": ["No barrier was found on the path to its product, so its rate is an upper limit.", "That nothing hinders its way from the gas is the learned potential's finding alone."]}}, "log10_rate_of_the_fastest_reaction_per_site_per_second": {"r²SCAN+rVV10": [4.2, 4.1, 4.1], "rev-vdW-DF2": [4.2, 4.1, 4.1], "optB88-vdW": [4.2, 4.1, 4.1], "spread": [0.0, 0.0, 0.0]}}, "SiO₂": {"note": "These take the layer as given, though r²SCAN+rVV10 doesn't show it to stay at 250 or 400 or 550 °C.", "cell": "1.45 nm², with 121 atoms in the slab and its layer, 1×1 k-points and a cutoff of 540 eV", "doubts": ["Some of these results are doubtful; see the notes after them."], "not_searched": ["The clean face's reaction O–H* + MoOCl₄ → O–MoCl₄(OH)* wasn't searched here."], "whole_molecule": {"held_by": "bonding of its Mo to an inhibitor's O", "shortest_distances_Å": {"its Mo to an inhibitor's O": 2.29}, "height_of_its_Mo_above_the_undisturbed_layer's_highest_heavy_atom_Å": 0.6, "bader_charge_of_the_bound_molecule_e": -0.05, "binding_energy_eV": {"r²SCAN+rVV10": -0.97, "rev-vdW-DF2": -0.8, "optB88-vdW": -1.01, "HSE06-D3(BJ)": -0.98, "spread": "0.21 eV (22%)"}, "vibrations": "estimated", "desorption": {"log10_prefactor_per_second_at_400_C": 17.5, "log10_rate_constant_per_second": {"r²SCAN+rVV10": [8.1, 10.2, 11.5], "rev-vdW-DF2": [9.7, 11.5, 12.5], "optB88-vdW": [7.8, 10.0, 11.3], "HSE06-D3(BJ)": [8.1, 10.2, 11.5], "spread": [1.9, 1.5, 1.2]}}}, "fastest_reaction_by_r²SCAN+rVV10_at_400_C": {"equation": "O–H* + MoOCl₄ → O–MoOCl₃* + HCl", "sort": "exchange of its Cl with the face's O–H", "lengths_at_its_top_Å": {"O–H, parting": 1.3, "H–Cl, forming": 1.49, "Mo–O, forming": 2.05}, "barrier_eV": {"r²SCAN+rVV10": 1.17, "rev-vdW-DF2": 1.1, "optB88-vdW": 1.07, "HSE06-D3(BJ)": 1.13, "spread": "0.10 eV (9%)"}, "top_eV": {"r²SCAN+rVV10": 0.2, "rev-vdW-DF2": 0.3, "optB88-vdW": 0.06, "HSE06-D3(BJ)": 0.16, "spread": "0.24 eV (120%)"}, "reaction_energy_with_the_by_product_in_the_gas_eV": {"r²SCAN+rVV10": -0.24, "rev-vdW-DF2": -0.18, "optB88-vdW": -0.39, "HSE06-D3(BJ)": -0.41, "spread": "0.23 eV (96%)"}, "desorption_barrier_of_the_by_product_eV": {"r²SCAN+rVV10": 0.29, "rev-vdW-DF2": 0.27, "optB88-vdW": 0.31, "HSE06-D3(BJ)": 0.29, "spread": "0.04 eV (14%)"}, "vibrations": "calculated and from the clean face and estimated", "log10_prefactor_per_second_at_400_C": 13.2}, "log10_rate_of_the_fastest_reaction_per_site_per_second": {"r²SCAN+rVV10": [-2.0, -1.7, -1.4], "rev-vdW-DF2": [-3.0, -2.4, -2.0], "optB88-vdW": [-0.7, -0.7, -0.6], "HSE06-D3(BJ)": [-1.7, -1.4, -1.2], "spread": [2.3, 1.7, 1.4]}, "notes_on_the_results": {"doubts": ["D3's coefficients for Mo switch near these structures, by a step of about 0.08 eV for each such atom, so HSE06-D3(BJ)'s values are less sure."]}}}}